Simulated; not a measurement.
{"formula": "Cd3BeTe4", "space_group": "I-42m", "property": "point defect", "of": {"defect": "Te on Cd's site", "site": ["Cd", "2a", 0, 0, 0]}, "method": {"name": "r²SCAN+rVV10 supercell at one k-point, searched from several starting structures in PBEsol, corrected for its size, and set against HSE06's band edges", "program": "VASP 6.6.1, with our DFT code for the band edges and the permittivity, and pydefect 0.10.1 for the correction"}, "notes": ["Charges from +4 to −2 were calculated, in a supercell of 48 atoms whose images lie 11.8 Å apart. There, at one mean-value k-point, away from Γ, VASP relaxed 30 defect structures with PBEsol, and then, with r²SCAN+rVV10, the best at each charge that the defect held. A relaxation stops, often at its first step in the second functional, once it is predicted to gain under 4 meV more in the first or 8 meV in the second, and that gain is counted. One that runs out of steps may have up to 50 meV left. The size correction (after Kumagai and Oba) uses a static permittivity of 10.1 to 10.4 by axis. Of two sites it is on the one that is lowest at a charge of +4, by 0.05 eV in PBEsol. Its other charges were started only there, and on another site its levels may differ.", "The remaining notes are on the crystal's structure and ground state.", "The gap in r²SCAN+rVV10 is typically 20 to 30% too narrow, by our tests.", "With spin–orbit coupling a gap in r²SCAN+rVV10 is usually too narrow, so it needn't be nearer the real one than the gap without."], "caution": "Some of these results are doubtful; see the notes after them.", "values": {"host_band_gap_eV": 2.07, "stable_charges": [2, 1, 0, -1, -2], "transition_levels": [{"charges": "+2/+1", "above_valence_band_eV": 0.02, "below_conduction_band_eV": 2.05}, {"charges": "+1/0", "above_valence_band_eV": 0.41, "below_conduction_band_eV": 1.65}, {"charges": "0/-1", "above_valence_band_eV": 1.35, "below_conduction_band_eV": 0.71}, {"charges": "-1/-2", "above_valence_band_eV": 1.38, "below_conduction_band_eV": 0.69}], "formation_energy_with_fermi_level_at_valence_band_top_eV": {"+2": 0.81, "+1": 0.82, "0": 1.24, "-1": 2.59, "-2": 3.97}, "formation_energy_with_fermi_level_in_mid_gap_eV": 1.24, "growth_for_these_energies": {"favours_the_defect": "most", "chemical_potentials_from_elements_at_0_K_eV": {"Te": 0.0, "Cd": -1.03}, "in_equilibrium_with": ["the phases into which the crystal would decompose, in its place", "elemental Te", "solid CdTe from the Materials Project"]}, "opposite_growth": {"chemical_potentials_from_elements_at_0_K_eV": {"Te": -0.92, "Cd": -0.11}, "in_equilibrium_with": ["the phases into which the crystal would decompose, in its place", "elemental Be", "solid BeTe from the Materials Project", "solid CdTe from the Materials Project"], "adds_to_formation_energy_eV": 1.84}, "unpaired_electrons": {"+2": 0, "+1": 1, "0": 0, "-1": 1, "-2": 0}, "capture_of_a_carrier": {"charge_before": -1, "captures": "hole", "zero_phonon_line_eV": 1.35, "relaxation_energy_eV": 0.74, "mean_phonon_energy_meV": 12, "huang_rhys_factor": 62.4, "classical_barrier_to_nonradiative_capture_eV": 0.13, "emission_peak_if_radiative_eV": 0.62, "emission_width_at_300_K_eV": 0.46}}, "structure": {"cell": {"a": 6.305, "c": 12.496}, "sites": [["Cd", "2a", 0, 0, 0], ["Cd", "4d", 0, 0.5, 0.25], ["Be", "2b", 0, 0, 0.5], ["Te", "8i", 0.2248, 0.2248, 0.3857]], "relaxed_in": "r²SCAN+rVV10", "starting_structure": "a calculated one from the Alexandria database"}, "ground_state": {"method": "r²SCAN+rVV10", "program": "our DFT code", "energy_above_hull_meV_per_atom": 15, "magnetic_order": "none"}, "notes_on_the_results": {"notes": ["Aligned by the mean electrostatic potential, HSE06's valence-band top lies 0.23 eV below r²SCAN+rVV10's, and its conduction-band bottom 0.16 eV above r²SCAN+rVV10's, whose gap is 1.67 eV with the supercell's settings. These values leave out spin–orbit coupling, which narrows the ground state's gap by 0.27 eV. Unless it is said below, a deep level stays put while those edges move, so its depth changes by that edge's shift.", "At a charge of +2, it has 4 Te at 2.95 to 3.03 Å, where Cd had 4 Te at 2.84 Å. At a charge of +1, with one unpaired electron and 81% of the atoms' spin on two Te, it has 4 Te at 2.87 to 3.35 Å, where Cd had 4 Te at 2.84 Å, and lies 0.5 Å off the site. At a charge of 0, it has 3 Te at 2.83 to 3.00 Å, where Cd had 4 Te at 2.84 Å (of which 1 Te is now 3.70 Å away), and lies 0.9 Å off the site. At a charge of −1, with one unpaired electron and 81% of the atoms' spin on two Te, it has 3 Te at 2.90 to 3.26 Å and 1 Cd at 3.12 Å, where Cd had 4 Te at 2.84 Å (of which 1 Te is now 3.72 Å away), and lies 1.3 Å off the site, and one Te atom has moved 0.9 Å away from the defect's site. At a charge of −2, it has 2 Te at 2.87 to 3.18 Å and 2 Cd at 2.91 Å, where Cd had 4 Te at 2.84 Å (of which 2 Te are now 3.70 Å away), and lies 1.6 Å off the site, and one Te atom has moved 1.2 Å away from the defect's site, and two Te have formed a bond of 3.27 Å.", "These energies put the crystal 15 meV per atom above its competing phases of other formulas, which is within the functional's error, so it is taken as level with them, which narrows the chemical potentials' range or fixes them.", "At a charge of −1 the defect can capture a hole from the valence-band top, which frees 1.35 eV. The atoms then move, by 19.0 amu^½ Å in mass-weighted distance, and give 0.74 eV to phonons, so the emission peaks at 0.62 eV. Of that relaxation, 0.06 eV is the correction for the cell's size, mostly for the ions' polarisation beyond it. The motion and its forces are only those within the cell. By the forces that set off that motion, the phonons' mean energy is 12 meV, and so the Huang–Rhys factor is 62. That makes the band 0.22 eV wide at half its height in the cold, and 0.46 eV at 300 K. The two states' parabolas cross 0.13 eV up, which is the classical barrier to capture without light. Any error in HSE06's gap passes into these energies. Stiff modes rule the phonons' mean energy, so the Huang–Rhys factor is a lower bound. In our tests in GaN, this method's emission peaks were 0.15 to 0.9 eV too low.", "That near the valence-band top, and at so high a charge, (+2/+1) may not lie in the gap at all, given the error of the correction for the cell's size.", "With the Fermi level less than 0.08 eV below the conduction-band bottom its energy is below zero, so it would form until it had pushed the Fermi level back.", "The level (+2/+1) lies inside r²SCAN's own valence band, and would leave the gap if it moved with that edge to HSE06's. The charge −1 is stable by only 0.01 eV, which is within this method's error, so it may not be stable at all. Only the nearest neighbours are listed, so longer bonds may be left out."], "on_the_method": {"known_error": "This sort of defect wasn't checked systematically, but donors' levels deeper than 0.1 eV were 0.4 eV from measured ones on average, and anion vacancies' 0.6 eV; formation energies were 0.5 eV off for Schottky and Frenkel pairs, nearly all in halides, and a like calculation of neutral oxygen vacancies was 0.8 eV off."}}, "run_times": {"this_property": ["Our DFT code, r²SCAN single point, 2 runs (8 atoms): 8 s (36 k-points) and 11 s (147 k-points) on 4 vCPUs (AMD EPYC).", "Our DFT code, r²SCAN single point with band energies, 2 runs (8 atoms, 36 k-points): 7 s (bands at 3 k-points) and 16 s (bands at 39 k-points) on 4 vCPUs (AMD EPYC).", "Our DFT code, HSE06 single point with band energies (8 atoms, 75 k-points, bands at 2 k-points): 69 s on 16 vCPUs (AMD EPYC).", "Our DFT code, r²SCAN single point with band energies (8 atoms, 75 k-points, bands at 4 k-points): 9 s on 4 vCPUs (AMD EPYC).", "Our DFT code, r²SCAN DFPT Γ-point phonons, permittivity and Born charges with their ground state (8 atoms, 75 k-points, 6×6×6 k-mesh for the density and further k-points of its own for the field's response): 51 s on 16 vCPUs (AMD EPYC).", "pydefect, finite-size charge corrections, 29 runs: 2 s each on 4 vCPUs (AMD EPYC), summing to 58 s.", "Its runs, timed or not, include those on the perfect crystal, and any on an element, but not those behind its hull of competing phases."]}}